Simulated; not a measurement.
{"formula": "Sr2Nb2O7", "space_group": "C2/m", "property": "lattice thermal conductivity", "of": {"temperature_K": 600}, "method": {"name": "the phonons' Boltzmann equation with three-phonon, four-phonon and isotope scattering, and wave-like tunnelling between branches, on forces from r²SCAN", "program": "The DFT code, phono3py 4.13 and FourPhonon 1.3, with our own scripts for the force constants", "known_error": "In our tests near 300 K, some in PBEsol, crystals that were too anharmonic for this method or had imaginary modes came out at 0.3 to 4 times the measured value."}, "notes": ["The crystal is taken as perfectly ordered, and any mixing of its elements on one kind of site, as in a solid solution, would usually lower the conductivity, and greatly if their masses differ widely.", "An element's sites are numbered in the order in which the structure lists them.", "Wavevectors q are in the reciprocal axes of the conventional cell.", "The remaining notes are on the crystal's structure and ground state.", "In a wide-gap oxide of Ti, V, Nb, Ta, Mo or W, the gap in r²SCAN is typically 0 to 15% below the measured edge of absorption, by our tests."], "caution": "Some of these results are doubtful; see the notes after them.", "values": {"conductivity_W_per_m_K": null}, "structure": {"cell": {"a": 6.992, "b": 10.256, "c": 5.599, "beta": 102.14}, "sites": [["Sr", "4g", 0, 0.3119, 0], ["Nb", "4i", 0.2475, 0, 0.3981], ["O", "2c", 0, 0, 0.5], ["O", "4i", 0.4282, 0, 0.7006], ["O", "8j", 0.2292, 0.1498, 0.2164]], "relaxed_in": "r²SCAN", "starting_structure": "a calculated one from the Alexandria database"}, "ground_state": {"method": "r²SCAN", "program": "dft", "energy_above_hull_meV_per_atom": 75, "magnetic_order": "none"}, "notes_on_the_results": {"notes": ["The conductivity isn't settled, since at 600 K the calculated widths of its phonons are on average 25.6% of their frequencies, counting none as over 100%, and we trust this perturbation theory only up to 8%. Without four-phonon scattering, whose calculated rates are unsure once they are so high, the mean width would be 16.4%. The fitted force constants give no imaginary phonon.", "The solution itself came to 1.11 W/(m K), as a mean over directions. That and the figures below may be far off, and count as no values. In our tests, crystals that were too anharmonic mostly came out at 0.4 to 0.9 times their measured conductivities, but CuI at 4 times. The force constants were fitted to the forces in 128 randomly displaced supercells, with Born charges found by perturbation theory with r²SCAN.", "By direction, the solution came to 1.40 W/(m K) along a, 0.93 along b and 1.05 along c, and its principal values are 0.93, 0.99 and 1.41. The lowest lies along b.", "The heat capacity is 2.15 MJ/(m³ K). In displacements as large as classical thermal motion's, the cubic forces are 21% of the harmonic ones. The strongest bonds set that figure, which says little of a loosely held atom. Over all the modes, most of which carry little heat, the phonons' widths are on average 25.6% of their frequencies, and would be 16.4% without four-phonon scattering. Four-phonon collisions make 40% of the scattering of those that carry the heat.", "Half of the heat is carried by phonons below 64 cm⁻¹, and nine tenths below 627, in a spectrum that reaches 900 and whose widest gap runs from 436 to 619. Half is carried by free paths of over 1.4 nm, in modes that hold 1.7% of the heat capacity. Half is carried by phonons that are faster than 2.7 km/s, and half by those that live longer than 0.60 ps. These medians follow whichever modes still carry the heat, so more scattering can raise them.", "By frequency, in steps of 100 cm⁻¹ from zero, the shares of the heat are 59, 15, 7, 8, 1, 0, 2 and 4%, with 4% above 800. By branch, counted from the lowest at each wavevector, the first 6 carry 20, 26, 11, 2, 2 and 2%, and the other 27 together 38%.", "These are the 8 modes with the largest shares of the heat on this mesh of 990 wavevectors, each with its number of equivalent wavevectors, its frequency, speed and lifetime, and their joint share: branch 2 at q = (0, 0, 1/11), ×2, 16 cm⁻¹, 3.1 km/s, 22 ps, 3.3%; branch 3 at q = (0, 1/5, 0), ×2, 32 cm⁻¹, 4.8 km/s, 6.2 ps, 2.7%; branch 1 at q = (0, 1/5, 1/11), ×4, 15 cm⁻¹, 2.7 km/s, 12 ps, 2.5%; branch 1 at q = (0, 0, 1/11), ×2, 16 cm⁻¹, 3.1 km/s, 16 ps, 2.3%; branch 2 at q = (0, 1/5, 1/11), ×4, 22 cm⁻¹, 3.6 km/s, 5.6 ps, 2.1%; branch 1 at q = (0, 1/5, 0), ×2, 12 cm⁻¹, 2.0 km/s, 24 ps, 1.8%; branch 2 at q = (0, 1/5, 0), ×2, 21 cm⁻¹, 3.3 km/s, 8.5 ps, 1.8%; branch 2 at q = (1/9, 2/5, 0), ×4, 38 cm⁻¹, 3.9 km/s, 5.2 ps, 1.8%. The modes nearest Γ also stand for the longer waves that the mesh misses, so their shares, and those of the lowest frequencies, depend on the mesh. The four-phonon rates are sampled at random, so the lifetime and share of a mode that is scattered mostly that way can be far off.", "It would be 49% higher without four-phonon scattering, the same with one isotope of each element, and the same by relaxation times, which treat every collision as resisting the flow. Tunnelling between modes gives 57% of it, or 0.64 W/(m K), which is left out of the shares of the heat above. Our own correction for the longest sound waves, which phono3py's mesh samples poorly, gives 4% of the conductivity. In grains of 100 nm, whose walls scatter every phonon, it is 1.07 W/(m K), or 96% as much. That includes 0.64 W/(m K) of tunnelling, which was calculated again with the walls' scattering added to the modes' widths. Of the heat in those grains, tunnelling aside, half is carried below 78 cm⁻¹ and nine tenths below 651, and the lowest three branches carry 52%. With tunnelling, the conductivity within such a grain is 1.38 W/(m K) along a, 0.88 along b and 0.99 along c. Tunnelling isn't calculated again for the mean values without four-phonon scattering and with one isotope of each element, but is held at 0.64 W/(m K).", "By the fitted force constants, the lowest optical mode at Γ is 86 cm⁻¹, with 60% of its kinetic energy on O (60% on O3) and 34% on Nb; and the lowest mode of the waves that double the cell, at q = (1/2, 1/2, 1/2), is 19 cm⁻¹, moving the atoms mostly along a, with 70% of its kinetic energy on Nb and 21% on O. Under 40 cm⁻¹ the fit can be off by tens of cm⁻¹, and can hide a weak instability. A mode can be low because its atoms are heavy, so these shares needn't show which atom is held most loosely.", "At 600 K its phonons are strongly damped. Heat then also shifts their frequencies, which is left out, and can change the value by a third or more.", "A separate calculation of its harmonic spectrum, by frozen waves, found no imaginary mode at its own wavevectors.", "The remaining notes are on the crystal's structure and ground state.", "The crystal lies 75 meV per atom above another structure of this formula, a measured one (COD 2106522) in space group Cmc2_1."]}, "run_times": {"this_property": ["Drawing of randomly displaced supercells: 1 s on 4 vCPUs (AMD EPYC).", "r²SCAN single point, 104 runs: from 9 s (33 atoms, 4 k-points) to 24 s (55 atoms, 4 k-points) on 4 vCPUs (AMD EPYC), summing to 28 min.", "r²SCAN single point, 28 runs: from 6 s to 14 s (both of those: 55 atoms, 6 k-points) on 16 vCPUs (AMD EPYC), summing to 4.6 min.", "r²SCAN DFPT permittivity and Born charges with their ground state (11 atoms, 48 k-points, further k-points of its own for the field's response): 7 s on 16 vCPUs (AMD EPYC).", "phono3py and FourPhonon, phonon Boltzmann transport with three-phonon scattering and randomly sampled four-phonon processes, after a fit of force constants to given forces (11 atoms, 990 three-phonon q-points): 9.0 min on 16 vCPUs (Intel Xeon).", "Together these used 5.5 vCPU-hours."]}}